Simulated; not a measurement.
{"property": "XPS core-level shifts at a defect", "host": "zinc-blende GaAs", "formula": "GaAs", "space_group": "F-43m", "defect": "As on a site of Ga next to Te on a site of As", "symbol": "As_Ga–Te_As(+1)", "charge": 1, "series": ["Core-level shifts of Te in zinc-blende GaAs", "Core-level shifts of the host's atoms around a guest on a site of As next to As on a site of Ga in zinc-blende GaAs"], "method": "Every value is calculated by DFT, and not measured, in the plane-wave PAW program VASP 6.6.1. The cell has 216 sites, on a lattice from r²SCAN in our DFT code, with one mean-value k-point, a cutoff of 410 eV, a finer grid for the density than usual and the PAW files As_GW, Ga_GW and Te_GW. The Ga that gets a hole has Ga_d_GW instead, whose d shell is in the valence, both with the hole and without, but not in the relaxation or the table of atoms. The start is the lowest state of this charge in an earlier search of many sites, shapes and spins, in r²SCAN and HSE06. Its relaxation is in the meta-GGA r²SCAN, as a closed shell. That state's bonds, charges and core levels are used to choose at most three atoms, within 5.5 Å of the defect. On that structure, r²SCAN, the screened hybrid HSE06 and the GGA PBEsol give each one's binding energy as the difference of two total energies (ΔSCF), without and with a whole core hole. Its electron leaves the cell, the valence electrons relax, and the atoms and the other core electrons are held. The hole has no spin, and there is no spin–orbit coupling. Such an energy holds a constant of the PAW file, so only its shift is given, from a reference in the same supercell. Our own code aligns each cell with the perfect one by its far atoms' core levels, and takes out the potential of a charged defect's images, as Kumagai and Oba's point charges (Phys. Rev. B 89, 195205) in the crystal's calculated static permittivity. Bader charges are from critic2, with the smooth valence density summed in the whole density's basins, so they can differ from all-electron ones. The warm-ups start from neutral atoms' density, which in a charged cell draws a harmless warning from VASP's mixer (BRMIX).", "definitions": "A positive shift is to a higher binding energy. It's that between two peaks of one sample, with one Fermi level, in the limit of few defects. A defect that moves the Fermi level also moves all the peaks together, which isn't counted. A charged defect's own potential is counted, with no screening by free carriers or by a nearby defect of the other sign. The initial-state part is from the Kohn–Sham core level in the ground state, and the screening part is the rest, which is negative where the electrons screen the hole better than at the reference. The final state is the one that an SCF with a closed shell reached, and there are no satellites, widths or intensities. Few atoms lie beside a dilute defect, so a shift doesn't show that its peak could be seen. A small v is a vacancy.", "lab_check": "This method missed its lab check, whose mark was a mean miss of 25%. On 36 shifts of a host's atom with one or two known bonds changed, r²SCAN's mean miss was 0.63 eV, or 56% of the measured shifts' mean size (59% in HSE06 and 52% in PBEsol). Of the 34 that were measured at 0.3 eV or more, it gave 33 the right sign and 1 almost no shift, but it gave the smaller shift of Si–H in silicon the wrong sign. All are lines of O, C, Si, Ge or As, so no metal's line was checked, and none was measured at a lone defect in a bulk crystal. They are of the same bond at a surface, at an interface or in a film, where its strain, screening and charge differ. Our shift was too large in 13 of the 14 where our defect was charged (mostly O–H), and too small in 15 of the 22 where it was neutral. On 6 shifts between two forms of a guest, mostly in heavily doped or implanted samples, r²SCAN's mean miss was 2.55 eV (89%), with every sign right. Most of that miss is from two shifts in SiO₂ between forms of opposite charge, which it made about 2.5 times too large.", "known_error": "In our tests in r²SCAN, a cell about twice as large moved 35 shifts at 16 charged defects by a mean 0.02 eV (1.5% of their mean size) and at most 0.08, and 12 shifts at 6 neutral ones by a mean 0.04 eV (6%) and at most 0.15, at a deep defect in silicon. A cutoff of 600 eV with harder PAW files for the light elements moved 20 shifts by a mean 0.01 eV (0.7%). Like atoms' core levels in the perfect cells differ by up to 0.04 eV, and mostly by under 0.01, so a shift of under 0.1 eV means little. Searching 61 defects again, with three times the random moves, found a lower state at 7 of their 183 stable charges (4%).", "notes": ["With one k-point, atoms that should be alike beside a deep defect in silicon can differ in their places and shifts, and the most shifted of them is the one given. This host's narrow gap probably gives it the same error.", "This PAW file for As freezes the shallow 3d shell that holds the hole, which can put its shifts off, above all beside O or F. "], "lines": [{"line": "Te 3d", "atom": "Te1", "which": "the defect's own Te", "neighbours_in_r²SCAN": "3 Ga at 2.64 Å", "Bader_charge_in_r²SCAN_e": -0.47, "against": "the line of Te_As(+1) in the same crystal", "shift_eV": {"r²SCAN": -0.54, "HSE06": -0.54, "PBEsol": -0.49}, "agreement_between_methods": "The three methods agree on the sign. They span 0.05 eV, or 10% of their mean size.", "parts_in_r²SCAN_eV": {"initial_state": -0.59, "screening": 0.05}, "alignment_and_images_included_in_r²SCAN_eV": -0.01, "reference_sites_in_r²SCAN": [{"neighbours": "4 Ga at 2.68 Å", "Bader_charge_e": -0.49}]}, {"line": "As 3d", "atom": "As2", "which": "part of the defect itself, on no site of As's own or sharing one", "neighbours_in_r²SCAN": "3 As at 2.46 Å and 3 Ga at 3.08 Å", "Bader_charge_in_r²SCAN_e": 0.08, "against": "the line of As in the perfect crystal", "shift_eV": {"r²SCAN": 1.09, "HSE06": 1.13, "PBEsol": 0.98}, "agreement_between_methods": "The three methods agree on the sign. They span 0.15 eV, or 14% of their mean size.", "parts_in_r²SCAN_eV": {"initial_state": 1.26, "screening": -0.17}, "alignment_and_images_included_in_r²SCAN_eV": 0.2, "reference_sites_in_r²SCAN": [{"neighbours": "4 Ga at 2.45 Å", "Bader_charge_e": -0.67}]}, {"line": "Ga 2p", "atom": "Ga8", "which": "the Ga whose bonds the defect changes most, or one of several such, which is on or near a site of its own, 2.6 Å from the nearest part of the defect", "neighbours_in_r²SCAN": "3 As at 2.43 to 2.44 Å and 1 Te at 2.64 Å", "Bader_charge_in_r²SCAN_e": 0.65, "against": "the line of Ga in the perfect crystal", "shift_eV": {"r²SCAN": 0.3, "HSE06": 0.3, "PBEsol": 0.27}, "agreement_between_methods": "The three methods agree on the sign. They span 0.03 eV, or 10% of their mean size.", "parts_in_r²SCAN_eV": {"initial_state": 0.3, "screening": 0.0}, "alignment_and_images_included_in_r²SCAN_eV": 0.19, "reference_sites_in_r²SCAN": [{"neighbours": "4 As at 2.45 Å", "Bader_charge_e": 0.67}]}], "structure_in_r²SCAN": {"shape": "One Te lies on a 4-fold site of As, with 3 Ga at 2.64 Å. One As lies between the sites, with 3 As at 2.46 Å and 3 Ga at 3.08 Å. A 4-fold site of Ga is empty, 2.26 Å from the Te and 1.40 Å from the As. Those two atoms are 3.66 Å apart.", "largest_force_eV_per_Å": 0.03, "triplet_above_the_closed_shell_at_this_structure_and_k_point_eV": 1.39, "nearest_and_most_shifted_atoms": {"columns": "atom, x, y and z (Å from the defect's middle), Bader charge (e), and initial-state shift (eV; As 3d, Ga 2p and Te 3d) from its own site in the perfect crystal, or for one of the defect's own atoms from its reference. The initial-state shifts of Ga are rough here, with the d shell frozen, which has moved them by up to 0.6 eV, or more than their size", "rows": ["Te1 -1.141 1.141 -1.140 -0.47 -0.59", "As2 0.975 -0.975 0.975 +0.08 +1.26", "As3 1.643 -1.643 -1.300 -0.49 +0.59", "As4 -1.300 -1.643 1.643 -0.49 +0.59", "As5 1.643 1.300 1.643 -0.49 +0.59", "Ga6 -2.747 -0.198 -2.747 +0.65 +0.29", "Ga7 -2.747 2.747 0.198 +0.65 +0.29", "Ga8 0.198 2.747 -2.747 +0.65 +0.29", "Ga9 3.072 -0.153 3.072 +0.67 +0.18", "Ga10 0.153 -3.072 3.072 +0.67 +0.18", "Ga11 3.072 -3.072 0.153 +0.67 +0.18", "As12 1.588 -1.588 4.428 -0.66 +0.19", "As13 4.429 -1.588 1.588 -0.66 +0.19", "As14 1.588 -4.429 1.588 -0.66 +0.19", "As15 -1.264 4.106 1.583 -0.66 +0.23", "As16 -4.106 1.264 1.583 -0.66 +0.23", "Ga17 -2.682 -0.112 3.018 +0.67 +0.30", "Ga18 -2.683 -3.018 0.112 +0.67 +0.30", "Ga19 3.018 -0.112 -2.682 +0.67 +0.30", "Ga20 3.018 2.683 0.112 +0.67 +0.30"]}, "references": {"Te_As(+1)": "One Te lies on a 4-fold site of As, with 4 Ga at 2.68 Å."}, "primitive_cell_Å": ["2.8340 -2.8341 0.0000", "-2.8340 0.0000 -2.8340", "2.8340 2.8341 0.0000"], "supercell_matrix": [[3, 6, 3], [3, 0, 3], [3, 0, -3]], "nearest_image_Å": 17}, "run_times": ["r²SCAN relaxation in VASP, with core levels and a triplet's single point, 2 runs (216 atoms): 887 to 1,152 s each on 16 vCPUs (AMD EPYC, Intel Xeon).", "r²SCAN relaxation of the perfect cell in VASP, with core levels (216 atoms): 655 s on 16 vCPUs (AMD EPYC).", "r²SCAN single point in VASP, and its Bader charges in critic2, 3 runs (216 atoms): 630 to 976 s each on 16 vCPUs (AMD EPYC).", "r²SCAN single points without a core hole and with each, in VASP, from a semilocal warm-up, 5 runs (216 atoms): 654 to 1,392 s each on 16 vCPUs (AMD EPYC, Intel Xeon).", "HSE06 single point without a core hole, in VASP, from a semilocal warm-up, 5 runs (216 atoms): 1,531 to 2,547 s each on 16 vCPUs (AMD EPYC, Intel Xeon).", "HSE06 single point with a core hole, in VASP, from a semilocal warm-up, 6 runs (216 atoms): 1,495 to 3,578 s each on 16 vCPUs (AMD EPYC, Intel Xeon).", "PBEsol single points without a core hole and with each, in VASP, from a semilocal warm-up, 5 runs (216 atoms): 411 to 972 s each on 16 vCPUs (AMD EPYC).", "PBEsol single point without a core hole, in VASP, from a semilocal warm-up (216 atoms): 140 s on 16 vCPUs (Intel Xeon)."]}